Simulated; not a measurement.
{"series": "abstraction by a radical, as the crystal changes (reaction: H(g) + Cl* → HCl(g); face: (001)-2×1; cover of the other sites: H; other atom's group: H)", "what_changes": "the crystal", "about": "These values are gathered from the members' own records, and the series may have further members that aren't given here. A pair of members is compared in the methods that have both. The methods disagree on it if two put it in opposite orders, each by more than any stated margin, and it's otherwise too close to tell if one is within that margin. Signs are counted likewise. A percentage is null where the mean size is within the margin. Agreement between methods doesn't show that they're right.", "quantities": [{"quantity": "the barrier from the lowest earlier minimum on the surface to the saddle, in eV", "methods_and_checks": [{"for": ["3C-SiC, at a surface Si atom"], "about": "Plane-wave PAW DFT on slabs in the DFT code, with no zero-point terms. A learned potential proposed the structures, r²SCAN+rVV10 converged them, and any other method is a single point on those. This sort of step missed our check against measurements. Against 3 measured activation energies for an H atom to take hydrogen from silicon or diamond, with zero-point terms added and the lowest of our mechanisms for each, r²SCAN+rVV10 was off by 0.15 eV on average (131% of their mean size), and too low in each. Most of that error is diamond's, as silicon has almost no barrier. RPBE has no dispersion term, so can put a state that dispersion binds, as it does a large adsorbed molecule, far too high. The methods' agreement is therefore also counted without it."}, {"for": ["diamond, at a surface C atom"], "about": "Plane-wave PAW DFT on slabs in the DFT code, with no zero-point terms. A learned potential proposed the structures, r²SCAN+rVV10 converged them, and any other method is a single point on those. This sort of step missed our check against measurements. Against 3 measured activation energies for an H atom to take hydrogen from silicon or diamond, with zero-point terms added and the lowest of our mechanisms for each, r²SCAN+rVV10 was off by 0.15 eV on average (131% of their mean size), and too low in each. Most of that error is diamond's, as silicon has almost no barrier. RPBE has no dispersion term, so can put a state that dispersion binds, as it does a large adsorbed molecule, far too high. The methods' agreement is therefore also counted without it. A value “on a cluster” is a hybrid's on the slab, corrected to the named method on a cluster that is cut from it, and so isn't independent of that hybrid's."}], "members": [{"member": "3C-SiC, at a surface Si atom", "r²SCAN+rVV10": 0.4, "HSE06-D3(BJ)": 0.53, "rev-vdW-DF2": 0.25, "RPBE": 0.27, "ωB97M-V": 0.7}, {"member": "diamond, at a surface C atom", "r²SCAN+rVV10": 0.1, "CCSD(T) on a cluster": 0.29, "HSE06-D3(BJ)": 0.2, "rev-vdW-DF2": 0.07, "RPBE": 0.06, "ωB97M-V": 0.3}], "agreement": {"margin": 0.03, "all methods but RPBE and CCSD(T) on a cluster": {"on_each_member's_sign": {"agree": 2, "disagree": 0}, "on_each_pair's_order": {"agree": 1, "disagree": 0}}, "all methods": {"on_each_member's_sign": {"agree": 2, "disagree": 0}, "on_each_pair's_order": {"agree": 1, "disagree": 0}}, "HSE06-D3(BJ) against r²SCAN+rVV10": {"on_each_member's_sign": {"agree": 2, "disagree": 0}, "on_each_pair's_order": {"agree": 1, "disagree": 0}, "mean_difference": 0.115, "mean_absolute_difference_as_percent_of_the_mean_size": 46.0, "mean_absolute_difference_in_changes_between_members_as_percent_of_their_mean_size": 10.0}, "rev-vdW-DF2 against r²SCAN+rVV10": {"on_each_member's_sign": {"agree": 2, "disagree": 0}, "on_each_pair's_order": {"agree": 1, "disagree": 0}, "mean_difference": -0.09, "mean_absolute_difference_as_percent_of_the_mean_size": 36.0, "mean_absolute_difference_in_changes_between_members_as_percent_of_their_mean_size": 40.0}, "ωB97M-V against r²SCAN+rVV10": {"on_each_member's_sign": {"agree": 2, "disagree": 0}, "on_each_pair's_order": {"agree": 1, "disagree": 0}, "mean_difference": 0.25, "mean_absolute_difference_as_percent_of_the_mean_size": 100.0, "mean_absolute_difference_in_changes_between_members_as_percent_of_their_mean_size": 33.3}, "RPBE against r²SCAN+rVV10": {"on_each_member's_sign": {"agree": 2, "disagree": 0}, "on_each_pair's_order": {"agree": 1, "disagree": 0}, "mean_difference": -0.085, "mean_absolute_difference_as_percent_of_the_mean_size": 34.0, "mean_absolute_difference_in_changes_between_members_as_percent_of_their_mean_size": 30.0}}}, {"quantity": "the largest rise on the whole way from the reactants to the products, any desorption included, in eV", "methods_and_checks": [{"for": ["3C-SiC, at a surface Si atom"], "about": "Plane-wave PAW DFT on slabs in the DFT code, with no zero-point terms. A learned potential proposed the structures, r²SCAN+rVV10 converged them, and any other method is a single point on those. This sort of step missed our check against measurements. Against 3 measured activation energies for an H atom to take hydrogen from silicon or diamond, with zero-point terms added and the lowest of our mechanisms for each, r²SCAN+rVV10 was off by 0.15 eV on average (131% of their mean size), and too low in each. Most of that error is diamond's, as silicon has almost no barrier. RPBE has no dispersion term, so can put a state that dispersion binds, as it does a large adsorbed molecule, far too high. The methods' agreement is therefore also counted without it."}, {"for": ["diamond, at a surface C atom"], "about": "Plane-wave PAW DFT on slabs in the DFT code, with no zero-point terms. A learned potential proposed the structures, r²SCAN+rVV10 converged them, and any other method is a single point on those. This sort of step missed our check against measurements. Against 3 measured activation energies for an H atom to take hydrogen from silicon or diamond, with zero-point terms added and the lowest of our mechanisms for each, r²SCAN+rVV10 was off by 0.15 eV on average (131% of their mean size), and too low in each. Most of that error is diamond's, as silicon has almost no barrier. RPBE has no dispersion term, so can put a state that dispersion binds, as it does a large adsorbed molecule, far too high. The methods' agreement is therefore also counted without it. A value “on a cluster” is a hybrid's on the slab, corrected to the named method on a cluster that is cut from it, and so isn't independent of that hybrid's."}], "members": [{"member": "3C-SiC, at a surface Si atom", "r²SCAN+rVV10": 0.4, "HSE06-D3(BJ)": 0.53, "rev-vdW-DF2": 0.25, "RPBE": 0.31, "ωB97M-V": 0.72}, {"member": "diamond, at a surface C atom", "r²SCAN+rVV10": 0.18, "CCSD(T) on a cluster": 0.3, "HSE06-D3(BJ)": 0.2, "rev-vdW-DF2": 0.18, "RPBE": 0.14, "ωB97M-V": 0.34}], "agreement": {"margin": 0.03, "all methods but RPBE and CCSD(T) on a cluster": {"on_each_member's_sign": {"agree": 2, "disagree": 0}, "on_each_pair's_order": {"agree": 1, "disagree": 0}}, "all methods": {"on_each_member's_sign": {"agree": 2, "disagree": 0}, "on_each_pair's_order": {"agree": 1, "disagree": 0}}, "HSE06-D3(BJ) against r²SCAN+rVV10": {"on_each_member's_sign": {"agree": 2, "disagree": 0}, "on_each_pair's_order": {"agree": 1, "disagree": 0}, "mean_difference": 0.075, "mean_absolute_difference_as_percent_of_the_mean_size": 25.9, "mean_absolute_difference_in_changes_between_members_as_percent_of_their_mean_size": 50.0}, "rev-vdW-DF2 against r²SCAN+rVV10": {"on_each_member's_sign": {"agree": 2, "disagree": 0}, "on_each_pair's_order": {"agree": 1, "disagree": 0}, "mean_difference": -0.075, "mean_absolute_difference_as_percent_of_the_mean_size": 25.9, "mean_absolute_difference_in_changes_between_members_as_percent_of_their_mean_size": 68.2}, "ωB97M-V against r²SCAN+rVV10": {"on_each_member's_sign": {"agree": 2, "disagree": 0}, "on_each_pair's_order": {"agree": 1, "disagree": 0}, "mean_difference": 0.24, "mean_absolute_difference_as_percent_of_the_mean_size": 82.8, "mean_absolute_difference_in_changes_between_members_as_percent_of_their_mean_size": 72.7}, "RPBE against r²SCAN+rVV10": {"on_each_member's_sign": {"agree": 2, "disagree": 0}, "on_each_pair's_order": {"agree": 1, "disagree": 0}, "mean_difference": -0.065, "mean_absolute_difference_as_percent_of_the_mean_size": 22.4, "mean_absolute_difference_in_changes_between_members_as_percent_of_their_mean_size": 22.7}}}, {"quantity": "the saddle's energy from the gas, in eV", "methods_and_checks": [{"for": ["3C-SiC, at a surface Si atom"], "about": "Plane-wave PAW DFT on slabs in the DFT code, with no zero-point terms. A learned potential proposed the structures, r²SCAN+rVV10 converged them, and any other method is a single point on those. This sort of step missed our check against measurements. Against 3 measured activation energies for an H atom to take hydrogen from silicon or diamond, with zero-point terms added and the lowest of our mechanisms for each, r²SCAN+rVV10 was off by 0.15 eV on average (131% of their mean size), and too low in each. Most of that error is diamond's, as silicon has almost no barrier. RPBE has no dispersion term, so can put a state that dispersion binds, as it does a large adsorbed molecule, far too high. The methods' agreement is therefore also counted without it."}, {"for": ["diamond, at a surface C atom"], "about": "Plane-wave PAW DFT on slabs in the DFT code, with no zero-point terms. A learned potential proposed the structures, r²SCAN+rVV10 converged them, and any other method is a single point on those. This sort of step missed our check against measurements. Against 3 measured activation energies for an H atom to take hydrogen from silicon or diamond, with zero-point terms added and the lowest of our mechanisms for each, r²SCAN+rVV10 was off by 0.15 eV on average (131% of their mean size), and too low in each. Most of that error is diamond's, as silicon has almost no barrier. RPBE has no dispersion term, so can put a state that dispersion binds, as it does a large adsorbed molecule, far too high. The methods' agreement is therefore also counted without it. A value “on a cluster” is a hybrid's on the slab, corrected to the named method on a cluster that is cut from it, and so isn't independent of that hybrid's."}], "members": [{"member": "3C-SiC, at a surface Si atom", "r²SCAN+rVV10": 0.33, "HSE06-D3(BJ)": 0.49, "rev-vdW-DF2": 0.18, "RPBE": 0.31, "ωB97M-V": 0.72}, {"member": "diamond, at a surface C atom", "r²SCAN+rVV10": 0.01, "CCSD(T) on a cluster": 0.3, "HSE06-D3(BJ)": 0.18, "rev-vdW-DF2": -0.02, "RPBE": 0.14, "ωB97M-V": 0.34}], "agreement": {"margin": 0.03, "all methods but RPBE and CCSD(T) on a cluster": {"on_each_member's_sign": {"agree": 1, "disagree": 0, "too_close_to_tell": 1}, "on_each_pair's_order": {"agree": 1, "disagree": 0}}, "all methods": {"on_each_member's_sign": {"agree": 1, "disagree": 0, "too_close_to_tell": 1}, "on_each_pair's_order": {"agree": 1, "disagree": 0}}, "HSE06-D3(BJ) against r²SCAN+rVV10": {"on_each_member's_sign": {"agree": 1, "disagree": 0, "too_close_to_tell": 1}, "on_each_pair's_order": {"agree": 1, "disagree": 0}, "mean_difference": 0.165, "mean_absolute_difference_as_percent_of_the_mean_size": 97.1, "mean_absolute_difference_in_changes_between_members_as_percent_of_their_mean_size": 3.1}, "rev-vdW-DF2 against r²SCAN+rVV10": {"on_each_member's_sign": {"agree": 1, "disagree": 0, "too_close_to_tell": 1}, "on_each_pair's_order": {"agree": 1, "disagree": 0}, "mean_difference": -0.09, "mean_absolute_difference_as_percent_of_the_mean_size": 52.9, "mean_absolute_difference_in_changes_between_members_as_percent_of_their_mean_size": 37.5}, "ωB97M-V against r²SCAN+rVV10": {"on_each_member's_sign": {"agree": 1, "disagree": 0, "too_close_to_tell": 1}, "on_each_pair's_order": {"agree": 1, "disagree": 0}, "mean_difference": 0.36, "mean_absolute_difference_as_percent_of_the_mean_size": 211.8, "mean_absolute_difference_in_changes_between_members_as_percent_of_their_mean_size": 18.7}, "RPBE against r²SCAN+rVV10": {"on_each_member's_sign": {"agree": 1, "disagree": 0, "too_close_to_tell": 1}, "on_each_pair's_order": {"agree": 1, "disagree": 0}, "mean_difference": 0.055, "mean_absolute_difference_as_percent_of_the_mean_size": 44.1, "mean_absolute_difference_in_changes_between_members_as_percent_of_their_mean_size": 46.9}}}, {"quantity": "the adsorption energy, in eV", "methods_and_checks": [{"for": ["3C-SiC, at a surface Si atom"], "about": "Plane-wave PAW DFT on slabs in the DFT code, with no zero-point terms. A learned potential proposed the structures, r²SCAN+rVV10 converged them, and any other method is a single point on those. This sort of step missed our check against measurements. Against 3 measured activation energies for an H atom to take hydrogen from silicon or diamond, with zero-point terms added and the lowest of our mechanisms for each, r²SCAN+rVV10 was off by 0.15 eV on average (131% of their mean size), and too low in each. Most of that error is diamond's, as silicon has almost no barrier. RPBE has no dispersion term, so can put a state that dispersion binds, as it does a large adsorbed molecule, far too high. The methods' agreement is therefore also counted without it."}, {"for": ["diamond, at a surface C atom"], "about": "Plane-wave PAW DFT on slabs in the DFT code, with no zero-point terms. A learned potential proposed the structures, r²SCAN+rVV10 converged them, and any other method is a single point on those. This sort of step missed our check against measurements. Against 3 measured activation energies for an H atom to take hydrogen from silicon or diamond, with zero-point terms added and the lowest of our mechanisms for each, r²SCAN+rVV10 was off by 0.15 eV on average (131% of their mean size), and too low in each. Most of that error is diamond's, as silicon has almost no barrier. RPBE has no dispersion term, so can put a state that dispersion binds, as it does a large adsorbed molecule, far too high. The methods' agreement is therefore also counted without it. A value “on a cluster” is a hybrid's on the slab, corrected to the named method on a cluster that is cut from it, and so isn't independent of that hybrid's."}], "members": [{"member": "3C-SiC, at a surface Si atom", "r²SCAN+rVV10": -0.07, "HSE06-D3(BJ)": -0.04, "rev-vdW-DF2": -0.07, "RPBE": 0.04, "ωB97M-V": 0.02}, {"member": "diamond, at a surface C atom", "r²SCAN+rVV10": -0.09, "CCSD(T) on a cluster": 0.01, "HSE06-D3(BJ)": -0.02, "rev-vdW-DF2": -0.09, "RPBE": 0.08, "ωB97M-V": 0.04}], "agreement": {"margin": 0.03, "all methods but RPBE and CCSD(T) on a cluster": {"on_each_member's_sign": {"agree": 0, "disagree": 1, "too_close_to_tell": 1}, "on_each_pair's_order": {"agree": 0, "disagree": 0, "too_close_to_tell": 1}}, "all methods": {"on_each_member's_sign": {"agree": 0, "disagree": 2}, "on_each_pair's_order": {"agree": 0, "disagree": 0, "too_close_to_tell": 1}}, "HSE06-D3(BJ) against r²SCAN+rVV10": {"on_each_member's_sign": {"agree": 1, "disagree": 0, "too_close_to_tell": 1}, "on_each_pair's_order": {"agree": 0, "disagree": 0, "too_close_to_tell": 1}, "mean_difference": 0.05, "mean_absolute_difference_as_percent_of_the_mean_size": 62.5, "mean_absolute_difference_in_changes_between_members_as_percent_of_their_mean_size": null}, "rev-vdW-DF2 against r²SCAN+rVV10": {"on_each_member's_sign": {"agree": 2, "disagree": 0}, "on_each_pair's_order": {"agree": 0, "disagree": 0, "too_close_to_tell": 1}, "mean_difference": 0.0, "mean_absolute_difference_as_percent_of_the_mean_size": 0.0, "mean_absolute_difference_in_changes_between_members_as_percent_of_their_mean_size": null}, "ωB97M-V against r²SCAN+rVV10": {"on_each_member's_sign": {"agree": 0, "disagree": 1, "too_close_to_tell": 1}, "on_each_pair's_order": {"agree": 0, "disagree": 0, "too_close_to_tell": 1}, "mean_difference": 0.11, "mean_absolute_difference_as_percent_of_the_mean_size": 137.5, "mean_absolute_difference_in_changes_between_members_as_percent_of_their_mean_size": null}, "RPBE against r²SCAN+rVV10": {"on_each_member's_sign": {"agree": 0, "disagree": 2}, "on_each_pair's_order": {"agree": 0, "disagree": 0, "too_close_to_tell": 1}, "mean_difference": 0.14, "mean_absolute_difference_as_percent_of_the_mean_size": 175.0, "mean_absolute_difference_in_changes_between_members_as_percent_of_their_mean_size": null}}}, {"quantity": "the reaction energy, in eV", "methods_and_checks": [{"for": ["3C-SiC, at a surface Si atom"], "about": "Plane-wave PAW DFT on slabs in the DFT code, with no zero-point terms. A learned potential proposed the structures, r²SCAN+rVV10 converged them, and any other method is a single point on those. This sort of step missed our check against measurements. Against 3 measured activation energies for an H atom to take hydrogen from silicon or diamond, with zero-point terms added and the lowest of our mechanisms for each, r²SCAN+rVV10 was off by 0.15 eV on average (131% of their mean size), and too low in each. Most of that error is diamond's, as silicon has almost no barrier. RPBE has no dispersion term, so can put a state that dispersion binds, as it does a large adsorbed molecule, far too high. The methods' agreement is therefore also counted without it."}, {"for": ["diamond, at a surface C atom"], "about": "Plane-wave PAW DFT on slabs in the DFT code, with no zero-point terms. A learned potential proposed the structures, r²SCAN+rVV10 converged them, and any other method is a single point on those. This sort of step missed our check against measurements. Against 3 measured activation energies for an H atom to take hydrogen from silicon or diamond, with zero-point terms added and the lowest of our mechanisms for each, r²SCAN+rVV10 was off by 0.15 eV on average (131% of their mean size), and too low in each. Most of that error is diamond's, as silicon has almost no barrier. RPBE has no dispersion term, so can put a state that dispersion binds, as it does a large adsorbed molecule, far too high. The methods' agreement is therefore also counted without it. A value “on a cluster” is a hybrid's on the slab, corrected to the named method on a cluster that is cut from it, and so isn't independent of that hybrid's."}], "members": [{"member": "3C-SiC, at a surface Si atom", "r²SCAN+rVV10": -0.11, "HSE06-D3(BJ)": 0.07, "rev-vdW-DF2": -0.26, "RPBE": -0.52, "ωB97M-V": 0.07}, {"member": "diamond, at a surface C atom", "r²SCAN+rVV10": -0.69, "CCSD(T) on a cluster": -0.51, "HSE06-D3(BJ)": -0.54, "rev-vdW-DF2": -0.65, "RPBE": -1.09, "ωB97M-V": -0.48}], "agreement": {"margin": 0.03, "all methods but RPBE and CCSD(T) on a cluster": {"on_each_member's_sign": {"agree": 1, "disagree": 1}, "on_each_pair's_order": {"agree": 1, "disagree": 0}}, "all methods": {"on_each_member's_sign": {"agree": 1, "disagree": 1}, "on_each_pair's_order": {"agree": 1, "disagree": 0}}, "HSE06-D3(BJ) against r²SCAN+rVV10": {"on_each_member's_sign": {"agree": 1, "disagree": 1}, "on_each_pair's_order": {"agree": 1, "disagree": 0}, "mean_difference": 0.165, "mean_absolute_difference_as_percent_of_the_mean_size": 41.2, "mean_absolute_difference_in_changes_between_members_as_percent_of_their_mean_size": 5.2}, "rev-vdW-DF2 against r²SCAN+rVV10": {"on_each_member's_sign": {"agree": 2, "disagree": 0}, "on_each_pair's_order": {"agree": 1, "disagree": 0}, "mean_difference": -0.055, "mean_absolute_difference_as_percent_of_the_mean_size": 23.7, "mean_absolute_difference_in_changes_between_members_as_percent_of_their_mean_size": 32.8}, "ωB97M-V against r²SCAN+rVV10": {"on_each_member's_sign": {"agree": 1, "disagree": 1}, "on_each_pair's_order": {"agree": 1, "disagree": 0}, "mean_difference": 0.195, "mean_absolute_difference_as_percent_of_the_mean_size": 48.7, "mean_absolute_difference_in_changes_between_members_as_percent_of_their_mean_size": 5.2}, "RPBE against r²SCAN+rVV10": {"on_each_member's_sign": {"agree": 2, "disagree": 0}, "on_each_pair's_order": {"agree": 1, "disagree": 0}, "mean_difference": -0.405, "mean_absolute_difference_as_percent_of_the_mean_size": 101.3, "mean_absolute_difference_in_changes_between_members_as_percent_of_their_mean_size": 1.7}}}]}